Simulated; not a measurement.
{"formula": "RaFeRuO6", "space_group": "P312", "property": "magnetic ground state among collinear orders", "method": {"name": "r²SCAN+U (U = 2.5 eV on Fe)", "program": "dft", "known_error": "On oxides and halides with a U in our tests, it told rightly whether a magnet has a net moment or is an antiferromagnet in 158 of 184, missed measured ordered moments by 0.3 μB on average, and gave an order to 10 of 11 that really have none."}, "notes": ["The moments are spins alone, and a site's is that within a sphere whose radius is about 0.4 of its atom's shortest bond. That holds only a third to three quarters of a 4d or 5d ion's spin.", "The values with spin–orbit coupling rest on a further run, with no atom moved and the spins started along c. All the others leave it out.", "Nearly all the compounds of Ra from which the hull is built are copies of like elements' compounds, so a missing competing phase is likelier than usual.", "The magnetic orders were compared without spin–orbit coupling, which is strong on Ru, and can change which is lowest."], "caution": "Some of these results are doubtful; see the notes after them.", "structure": {"cell": {"a": 5.105, "c": 5.864}, "sites": [["Ra", "1a", 0, 0, 0], ["Fe", "1d", "1/3", "2/3", 0.5], ["Ru", "1f", "2/3", "1/3", 0.5], ["O", "6l", 0.0114, 0.3945, 0.6796]], "relaxed_in": "r²SCAN+U (U = 2.5 eV on Fe)", "starting_structure": "a guess, made by putting other elements into another crystal's structure, with its cell estimated from like compounds, by learned potentials and a fit to DFT's volumes"}, "values": {"magnetic_order": "antiferromagnetic", "kind_of_order_is_decided_in_this_method": true, "net_moment_μB_per_formula_unit": 0.0, "site_moments_μB": {"Fe": [2.58, -2.58], "Ru": [1.47, -1.47], "O": [0.12, -0.12]}, "with_spin_orbit": {"sizes_of_spin_moments_μB": {"Fe": 2.57, "Ru": 1.46}}, "without_it_on_the_same_k_points": {"sizes_of_spin_moments_μB": {"Fe": 2.58, "Ru": 1.47}}, "list_of_orders": [{"order": "the ground state's order (spins opposed in all of the Fe–Ru pairs at 2.93 Å and all of the Fe–Fe pairs at 5.97 Å)", "energy_meV_per_magnetic_atom": -104}, {"order": "Fe opposed to Ru (spins opposed in all of the Fe–Ru pairs at 2.93 Å and none of the Fe–Fe pairs at 5.97 Å)", "energy_meV_per_magnetic_atom": -102}, {"order": "spins opposed in 2/3 of the Fe–Ru pairs at 2.93 Å and none of the Fe–Fe pairs at 5.97 Å", "energy_meV_per_magnetic_atom": -67}, {"order": "parallel spins", "energy_meV_per_magnetic_atom": 0}]}, "ground_state": {"method": "r²SCAN+U", "program": "dft", "energy_above_hull_meV_per_atom": 78}, "notes_on_the_results": {"notes": ["By their coarse meshes of k-points, the list's energies can be several meV off.", "Spins are opposed in all of the Fe–Ru pairs at 2.95 Å.", "This is the lowest state found from 14 collinear starts. The list's distances and energies, per Fe or Ru atom, are from rougher runs with fewer k-points, on the structure relaxed from parallel spins. With the two compared states relaxed and with the full k-points, this state lies 131 meV per Fe or Ru atom below parallel spins. The list leaves out further states, from −66 up.", "The electrons with a U may settle in several states, and this is the lowest that a search found in this cell.", "The crystal has moments on Ru, which has no U, and in our tests on such compounds the gap in r²SCAN+U was typically a third of HSE06's."]}}